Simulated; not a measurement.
{"formula": "LaPdCu", "space_group": "P-6m2", "property": "orbital make-up of the electronic states", "method": {"name": "r²SCAN, with Löwdin's projections of the states", "program": "our DFT code", "known_error": "In our tests on 61 crystals, our DFT code and VASP agreed within 0.05 eV on a centre and 1 point on a share nine times in ten, but another choice of orbitals often changes a share by 10 to 60% of itself, and typically moves a centre by 0.1 eV, or by 0.3 for an early metal's d and 0.7 for a metal's p."}, "notes": ["Our DFT code projects the states on free atoms' orbitals, made orthogonal by Löwdin's method, and our own script averages over energy, so counts and shares are approximate.", "A shell's centre is the mean energy of the middle 80% of its filled states, over all its element's atoms, and its marks are the means around their 10% and 90% points. Its count includes its share of the bonds, so a formally empty shell has one too.", "Energies are from the Fermi level, and states are counted down to −12 eV, or −17 for La 5d. A shell may have gaps between its marks, so its centre is a mean and needn't be a level. Weight in a distant band can pull a mark far out, and the centre too.", "Densities of states are of both spins, and are converged to about 5%, except beside narrow peaks and in dips. Those at the Fermi level are averaged over about 0.1 eV, so beside a steep edge they take in its tail.", "The rest of the states lies in shells that aren't named, such as most elements' outer s, or in no orbital, as between the atoms. Most metals' empty p shells aren't projected on, so their neighbours' counts and shares take in part of that weight.", "The d shell of La is wide enough to take in part of the neighbours' states, so its weight in the filled states and at the Fermi level can be too high.", "The f shell of La is empty in the free atom, so its count is mixed in from other states, and its weight in the filled states and at the Fermi level depends much on the projection."], "caution": "The crystal's structure or ground state is in some doubt; see the notes after the results.", "structure": {"cell": {"a": 4.389, "c": 3.887}, "sites": [["La", "1a", 0, 0, 0], ["Pd", "1d", "1/3", "2/3", 0.5], ["Cu", "1f", "2/3", "1/3", 0.5]], "relaxed_in": "r²SCAN", "starting_structure": "a calculated one from the Alexandria database"}, "values": {"filled_shells": {"La 5d": {"electrons_per_atom": 2.1, "centre_eV": -2.53, "lower_mark_eV": -4.6, "upper_mark_eV": -0.3}, "La 4f": {"electrons_per_atom": 0.2, "centre_eV": -2.3, "lower_mark_eV": -4.0, "upper_mark_eV": -0.3}, "Pd 4d": {"electrons_per_atom": 9.3, "centre_eV": -3.26, "lower_mark_eV": -4.3, "upper_mark_eV": -2.0}, "Cu 3d": {"electrons_per_atom": 9.7, "centre_eV": -2.98, "lower_mark_eV": -4.0, "upper_mark_eV": -2.1}}, "states_at_the_fermi_level_per_eV_per_atom": 0.6, "mean_states_per_eV_per_atom_in_ranges_from_the_fermi_level": {"−1.5 to 0 eV": 0.45, "−0.3 to 0 eV": 0.39, "0 to 0.3 eV": 0.77, "0 to 1.5 eV": 0.96}, "shares_at_the_fermi_level_percent": {"La 5d": 56, "Pd 4d": 8, "La 4f": 5, "Cu 3d": 5, "the rest": 27}, "states_at_the_fermi_level_per_eV_per_atom_of_its_element": {"La 5d": 1.0, "La 4f": 0.082, "Pd 4d": 0.15, "Cu 3d": 0.081}}, "ground_state": {"method": "r²SCAN", "program": "our DFT code", "energy_above_hull_meV_per_atom": 23, "magnetic_order": "none"}, "notes_on_the_results": {"notes": ["Within 1.5 eV of the Fermi level the density of states, per eV and atom and averaged over about 0.1 eV, is highest (1.75) at +1.30 eV. Within 1.5 eV of the Fermi level it is lowest (0.27) at the lower end of that range.", "The remaining notes are on the crystal's structure and ground state.", "Learned potentials relaxed some other structures of this formula and put them higher, and DFT didn't calculate them, so one may still be lower."]}, "run_times": {"this_property": ["Our DFT code, r²SCAN single point with density of states (3 atoms, 9×9×9 k-mesh, 17×17×17 k-mesh for the density of states): 23 s on 4 vCPUs (AMD EPYC)."]}}